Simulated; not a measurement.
{"formula": "BaAg2GeSe4", "space_group": "I222", "property": "electric field gradients and quadrupole couplings", "method": {"name": "r²SCAN+rVV10", "program": "dft", "known_error": "In our tests on 74 crystals, 83 quadrupole couplings of various elements lay typically 10% from the measured ones, and within 25% four times in five, though small ones can be far off."}, "notes": ["The gradients are for atoms at rest. Vzz is the tensor's principal value of largest size. A coupling is the size of eQVzz/h, for the isotope's tabulated quadrupole moment Q (Stone, IAEA, INDC(NDS)-0833, 2021).", "The remaining notes are on the crystal's structure and ground state.", "r²SCAN+rVV10 puts Cu's and Ag's filled d levels too high, so such a compound's gap is typically 0.6 to 1.1 eV too narrow, and can close."], "structure": {"cell": {"a": 7.049, "b": 7.289, "c": 8.21}, "sites": [["Ag", "4i", 0, 0, 0.3148], ["Ba", "2b", 0.5, 0, 0], ["Ge", "2d", 0, 0.5, 0], ["Se", "8k", 0.1928, 0.3083, 0.8376]], "relaxed_in": "r²SCAN+rVV10", "starting_structure": "a measured one from the Crystallography Open Database"}, "values": {"sites": {"Ag": {"Vzz_1e21_V_per_m2": -12.6, "asymmetry": 0.5}, "Ba": {"Vzz_1e21_V_per_m2": -3.06, "asymmetry": 0.33, "Vzz_axis": "along c", "isotope": "137Ba", "quadrupole_coupling_size_MHz": 17.5, "highest_NQR_line_MHz": 8.88}, "Ge": {"Vzz_1e21_V_per_m2": 1.27, "asymmetry": 0.07, "isotope": "73Ge", "quadrupole_coupling_size_MHz": 6.0, "highest_NQR_line_MHz": 1.0}, "Se": {"Vzz_1e21_V_per_m2": 29.2, "asymmetry": 0.67}}}, "ground_state": {"method": "r²SCAN+rVV10", "program": "dft", "energy_above_hull_meV_per_atom": 0, "magnetic_order": "none"}, "run_times": {"this_property": ["r²SCAN+rVV10 single point with electric field gradients (8 atoms, 192 k-points): 12 s on 4 vCPUs (AMD EPYC)."]}}